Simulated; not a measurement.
{"formula": "Ni3AuZn2", "space_group": "P4/mmm", "property": "electric field gradients and quadrupole couplings", "method": {"name": "r²SCAN", "program": "our DFT code", "known_error": "These runs use's own PAW data, which differ from the ground state's."}, "notes": ["The gradients are for atoms at rest. Vzz is the tensor's principal value of largest size. A coupling is the size of eQVzz/h, for the isotope's tabulated quadrupole moment Q (Stone, IAEA, INDC(NDS)-0833, 2021). A site's number counts its element's sites in the structure's order.", "Spin–orbit coupling is left out, which can move the gradients at and beside Au. In our tests it moved some heavy elements' by next to nothing, and Bi's in Bi₂Se₃ by over half."], "caution": "Some of these results are doubtful; see the notes after them.", "values": {"sites": {"Ni1": {"Vzz_1e21_V_per_m2": -0.94, "asymmetry": 0.0, "isotope": "61Ni", "quadrupole_coupling_size_MHz": 3.68, "highest_NQR_line_MHz": 1.84}, "Ni2": {"Vzz_1e21_V_per_m2": -0.14, "asymmetry": 0.0, "isotope": "61Ni", "quadrupole_coupling_size_MHz": 0.538, "highest_NQR_line_MHz": 0.269}, "Au": {"Vzz_1e21_V_per_m2": 2.18, "asymmetry": 0.0, "Vzz_axis": "along c", "isotope": "197Au", "quadrupole_coupling_size_MHz": 28.8, "highest_NQR_line_MHz": 14.4}, "Zn": {"Vzz_1e21_V_per_m2": 0.37, "asymmetry": 0.0, "isotope": "67Zn", "quadrupole_coupling_size_MHz": 1.08, "highest_NQR_line_MHz": 0.324}}}, "structure": {"cell": {"a": 2.831, "c": 9.238}, "sites": [["Ni", "1a", 0, 0, 0], ["Ni", "2g", 0, 0, 0.3088], ["Au", "1d", 0.5, 0.5, 0.5], ["Zn", "2h", 0.5, 0.5, 0.1577]], "relaxed_in": "r²SCAN", "starting_structure": "a calculated one from the Alexandria database"}, "ground_state": {"method": "r²SCAN", "program": "our DFT code", "energy_above_hull_meV_per_atom": 49, "magnetic_order": "none"}, "notes_on_the_results": {"notes": ["By Löwdin's projections in our DFT code, Au's d orbitals hold 9.72 electrons, and dxy + dx²−y² − (dxz + dyz)/2 − dz² is +0.01, with z along the axis of Vzz. These counts move charge from anions to cations, so they compare only between sites with like neighbours, and to about 0.03 electron. A positive imbalance makes Vzz more positive, but uneven p orbitals, which aren't counted, often outweigh it.", "The gradient at Au is less sure than the known error says. Those of linear gold(I) were 11 to 38% too small, and those of square-planar gold(III) up to 1.9 mm/s off, most of all where the measured one is near zero.", "The gradient at Ni1 and Ni2 is less sure than the known error says. In our repeats of gradients over 0.3 × 10²¹ V/m² that passed our other checks, our DFT code's and VASP's sizes differed by over a quarter at 17 of 48 sites of Ni, against 4% of the sites of most other elements.", "At Ni1, Ni2 and Zn, a coarser mesh of k-points may change the gradient by up to a quarter, or by 0.04 × 10²¹ V/m² where it is small."]}, "run_times": {"this_property": ["Our DFT code, r²SCAN single point with electric field gradients (6 atoms, 5,292 k-points): 46 s on 4 vCPUs (Intel Xeon).", "Our DFT code, r²SCAN single point with electric field gradients on a coarser k-mesh as a check (6 atoms, 2,420 k-points): 47 s on 4 vCPUs (Intel Xeon).", "Our DFT code, r²SCAN single point (6 atoms, 1,152 k-points): 24 s on 4 vCPUs (AMD EPYC).", "Together these used 7.8 vCPU-minutes."]}}